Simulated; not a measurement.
{"formula": "LaAlO3", "space_group": "R-3c", "property": "relaxed structure and ground state", "method": {"name": "r²SCAN+rVV10", "program": "dft", "in_general": "The crystal is relaxed with density functional theory in a plane-wave PAW code, using r²SCAN+rVV10, with spin. That is r²SCAN, a meta-GGA functional, with the nonlocal rVV10 term for dispersion forces. DFT starts from a learned potential's guess (PET-MAD or PET-OMat) where that lies near the starting structure, and from the starting structure too where the guess goes far. A few collinear magnetic orders are tried wherever a moment survives, and the relaxation keeps the starting symmetry unless such an order lowers it. All this is at 0 K, for perfectly ordered crystals, without zero-point energy, spin–orbit coupling or a Hubbard U."}, "structure": {"cell": {"a": 5.354, "c": 13.078}, "sites": [["La", "6a", 0, 0, 0.25], ["Al", "6b", 0, 0, 0], ["O", "18e", 0.4723, 0, 0.25]], "relaxed_in": "r²SCAN+rVV10", "starting_structure": "a measured one from the Crystallography Open Database", "before_relaxation": {"space_group": "R-3c", "cell": {"a": 5.36, "c": 13.086}, "sites": [["La", "6a", 0, 0, 0.25], ["Al", "6b", 0, 0, 0], ["O", "18e", 0.4719, 0, 0.25]]}}, "values": {"volume_Å3_per_atom": 10.82, "density_g_per_cm3": 6.56, "formation_energy_eV_per_atom": -3.695, "cohesive_energy_eV_per_atom": 7.0, "band_gap_eV": 4.33, "least_direct_gap_eV": 4.38, "magnetic_order": "none"}, "measured": ["Measured at an unlisted temperature: a = 5.360 Å and c = 13.086 Å (Journal of Physics: Condensed Matter 12, 349, 2000; COD 1521190). The relaxed volume is 0.3% smaller. In the measured cell, the relaxed fractional coordinates put every atom within 0.01 Å of its measured place."], "notes_on_the_results": {"notes": ["Relaxed LaAlO₃: space group R-3c, 10 atoms in the primitive cell, 10.82 Å³ per atom, 6.56 g/cm³", "Neighbours: La has 12 O (3 at 2.53, 6 at 2.68 and 3 at 2.82 Å) [LaO₁₂ cuboctahedron]. Al has 6 O at 1.90 Å [AlO₆ octahedron]. O has 2 Al at 1.90 Å (171° apart) and 4 La (1 at 2.53, 2 at 2.68 and 1 at 2.82 Å). The shortest La–Al distance is 3.27 Å, La–La 3.78 Å and Al–Al 3.78 Å.", "Formation energy: −3.695 eV per atom, from double hcp La (space group P6_3/mmc), fcc Al (space group Fm-3m) and O₂ molecules.", "Magnetism: no moments survive from a start with parallel spins.", "Band gap (r²SCAN+rVV10): 4.33 eV, indirect, from the zone-boundary point k = (0, 0.5, 1) to Γ. The least direct gap is 4.38 eV, at Γ. Here k is in the reciprocal axes of the conventional cell."]}, "run_times": {"this_calculation": ["r²SCAN+rVV10 single point (10 atoms, 108 k-points, spin-polarised): 7 s on 4 vCPUs (AMD EPYC 9R45).", "r²SCAN+rVV10 relaxation (10 atoms, 108 k-points, 6 steps): 23 s on 4 vCPUs (AMD EPYC 7R43).", "r²SCAN+rVV10 relaxation (10 atoms, 7×7×7 k-mesh, 2 steps): 6 s on 16 vCPUs (AMD EPYC).", "r²SCAN+rVV10 single point with band energies, 2 runs (10 atoms, 108 k-points): 5 s (bands at 66 k-points) and 7 s (bands at 8 k-points) on 4 vCPUs (Intel Xeon).", "Together these used 4.4 vCPU-minutes."]}}